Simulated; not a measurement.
{"material": "Ag on InGaAs₂(001)", "family": "semiconductors under one contact", "design": {"semiconductor": "InGaAs2", "face": "(001)", "contact": "Ag"}, "name": "Ag on InGaAs₂(001)", "semiconductor": "InGaAs2", "semiconductor_face": "(001)", "contact": "Ag", "contact_structure": "fcc", "contact_space_group": "Fm-3m", "spin": "none, so any magnetic order is left out", "terminating_element": null, "segregated_element": null, "method": "Periodic cells of alternating semiconductor and contact, each with two interfaces and its own orientation of the contact, which takes the strain. The learned potential PET-MAD chose each cell's endings and arrangement. Our DFT code then relaxed all but the semiconductor's middle in r²SCAN (PAW, 480 eV). A barrier joins r²SCAN's Fermi level to the bulk's HSE06 band edges through the electrostatic potential in that middle, with spin–orbit coupling in the valence edge. It and the interface energy are means of the cell's two interfaces. The interface energy is against the bulk semiconductor and the strained contact, whose strain energy is the learned potential's, at the chemical potentials given, which are in the middle of any range that is left free, and against the pure element for any added atoms. That with no reservoir has each cell at the potentials that favour it least, of those that the two crystals allow with the difference between the two mixed elements held as given. A relaxation has settled once its forces are under 0.12 eV/Å and the next step promises under 0.03 eV, or once they are under 0.35 eV/Å and two steps have gained under 0.03 eV.", "check_against_measurements": {"summary": "The calculated electron barriers were compared with 84 published values, for cleanly laid metals and a few silicides on 16 semiconductors, and their difference between two semiconductors under one contact was 0.42 eV off (root mean square), or 0.38 eV without two partly finished cases. Diamond, SiC, GaN and ZnO were then set aside, as their barriers had been 0.6 to 1.2 eV off in separate checks of changing the contact, and on the other eleven it was 0.30 eV off, against 0.58 eV for predicting none, with barriers that were 0.16 eV too low on average, and nearly 0.4 eV on ZnS, ZnTe and CdTe. The difference between two contacts on one III–V crystal was worse than predicting none, and so was that between two nitrides or other such compounds on Si or Ge. On Ge, counting a later comparison, six of the seven contacts that were calculated under 0.35 eV measure 0.49 to 0.60. The ordered alloys, InAs, GaSb, AlSb, AlP, BP, BAs, BeTe, CdSe, the polar faces of CdS, compound contacts on any of these but Si and Ge, hole barriers, interface energies and the effect of changing the face are unchecked.", "properties": {"electron barrier": {"bar": "missed, with an error in a change of 0.42 eV, against a bar of 0.40 and 1.50 for predicting no change, once two partly finished cases are counted", "least_change_taken_as_resolved": "0.45 eV"}}, "failed": {"a barrier's change between two contacts on one III–V crystal": "an error in a change of 0.22 eV, against a bar of 0.40 and 0.17 for predicting no change", "a barrier's change between two nitrides or other such compounds on Si or Ge": "an error in a change of 0.36 eV, against a bar of 0.40 and 0.26 for predicting no change"}}, "notes": ["arsenic's chemical potential is against its layers as r²SCAN relaxed them, which lie much further apart than in grey arsenic", "every interface is clean and at 0 K; the search lets the outer 3 to 4 Å of each crystal mix, which for a reactive metal can take up most or all of the contact, as that may be only 11 Å thick", "the search is short and can miss the lowest arrangement, and the barriers have no image lowering or band bending", "the k-mesh is shifted to leave out the zone's centre, so states at a band's very edge aren't sampled; a negative barrier means that the Fermi level lies in the band, and its size is rough", "VASP supplied the band edges' small steps from the k-mesh to the true extrema, and the spin–orbit shift", "the two mixed elements' chemical potentials differ as the energies of formation of InAs and GaAs do, or as nearly as the contact allows", "InGaAs₂ is an ordered crystal, which stands for the alloy with equal parts"], "caution": "Some of these results are doubtful; see the notes after them.", "electron_barrier_eV": 0.06, "hole_barrier_eV": 0.46, "hse06_band_gap_eV": 0.52, "interface_energy_J_per_m2": 0.79, "interface_energy_with_no_reservoir_J_per_m2": 0.94, "values_are": "means over the cells", "cells_without_a_result": 0, "barrier_standard_error_eV": 0.07, "barrier_standard_error_is": "from the 0.14 eV by which such a contact's cells usually scatter", "chemical_potentials_against_the_elements_eV": {"In": -0.36, "Ga": -0.49, "As": -0.36, "Ag": 0.0}, "cells": [{"contact_face": "(100)", "contact_strains_percent": [1.2, 1.2], "area_angstrom2": 69.0, "formula": "Ag59As32Ga16In20", "electron_barrier_eV": -0.11, "hole_barrier_eV": 0.62, "interface_energy_J_per_m2": 0.65, "rough_electron_barriers_at_the_semiconductors_upper_and_lower_faces_from_the_field_in_its_middle_eV": [-0.05, -0.16], "k_mesh": [4, 4, 1], "largest_force_eV_per_angstrom": 0.027, "relaxation_settled": true, "thickest_mixed_layer_angstrom": 0.0, "contact_atoms": 59, "contact_atoms_over_3.6_angstrom_from_the_semiconductors": 40, "structure_from_the_learned_potential": {"lattice_angstrom": [[8.308, 0.0, 0.0], [0.0, 8.308, 0.0], [-2.067, 2.056, 40.385]], "species": ["Ag", "Ag", "Ag", "Ag", "Ag", "Ag", "Ag", "Ag", "Ag", "Ag", "Ag", "Ag", "Ag", "Ag", "Ag", "Ag", "Ag", "Ag", "In", "In", "In", "In", "As", "As", "As", "As", "Ga", "Ga", "Ga", "Ga", "As", "As", "As", "As", "In", "In", "In", "In", "As", "As", "As", "As", "Ga", "Ga", "Ga", "Ga", "As", "As", "As", "As", "In", "In", "In", "In", "As", "As", "As", "As", "Ga", "Ga", "Ga", "Ga", "As", "As", "As", "As", "In", "In", "In", "In", "As", "As", "As", "As", "Ga", "Ga", "Ga", "Ga", "As", "As", "As", "As", "In", "In", "In", "In", "Ag", "Ag", "Ag", "Ag", "Ag", "Ag", "Ag", "Ag", "Ag", "Ag", "Ag", "Ag", "Ag", "Ag", "Ag", "Ag", "Ag", "Ag", "Ag", "Ag", "Ag", "Ag", "Ag", "Ag", "Ag", "Ag", "Ag", "Ag", "Ag", "Ag", "Ag", "Ag", "Ag", "Ag", "Ag", "Ag", "Ag", "Ag", "Ag", "Ag", "Ag"], "cartesian_positions_angstrom": [[4.155, 4.158, -14.596], [2.078, 6.234, -14.602], [8.309, 4.159, -14.596], [6.232, 2.086, -14.602], [6.232, 6.232, -14.602], [4.154, 0.006, -14.592], [2.078, 2.086, -14.601], [8.31, 0.006, -14.592], [4.153, 6.224, -12.597], [8.312, 6.224, -12.597], [4.156, 2.094, -12.595], [8.307, 2.094, -12.595], [2.078, 4.158, -12.524], [6.232, 4.16, -12.525], [6.231, 8.311, -12.509], [2.077, 0.008, -12.503], [8.303, 8.312, -10.622], [4.158, 8.311, -10.621], [2.076, 2.358, -10.399], [6.232, 5.954, -10.397], [2.077, 5.956, -10.398], [6.23, 2.364, -10.397], [4.154, 6.211, -8.7], [4.153, 2.102, -8.703], [8.309, 6.211, -8.7], [8.308, 2.102, -8.703], [0.007, 0.003, -7.306], [8.31, 4.157, -7.277], [4.162, 0.003, -7.306], [4.156, 4.157, -7.277], [6.238, 8.308, -5.943], [6.234, 4.154, -5.927], [2.084, 0.0, -5.943], [2.08, 4.154, -5.927], [6.231, 6.231, -4.323], [6.231, 2.077, -4.323], [2.077, 6.231, -4.323], [2.077, 2.077, -4.323], [0.0, 6.231, -2.726], [8.308, 2.077, -2.726], [4.154, 6.231, -2.726], [4.154, 2.077, -2.726], [0.0, 0.0, -1.363], [8.308, 4.154, -1.363], [4.154, 0.0, -1.363], [4.154, 4.154, -1.363], [6.231, 8.308, 0.0], [6.231, 4.154, 0.0], [2.077, 0.0, 0.0], [2.077, 4.154, 0.0], [6.231, 6.231, 1.597], [6.231, 2.077, 1.597], [2.077, 6.231, 1.597], [2.077, 2.077, 1.597], [0.0, 6.231, 3.195], [8.308, 2.077, 3.195], [4.154, 6.231, 3.195], [4.154, 2.077, 3.195], [0.0, 0.0, 4.557], [8.308, 4.154, 4.557], [4.154, 0.0, 4.557], [4.154, 4.154, 4.557], [6.234, 8.304, 5.926], [6.234, 4.148, 5.932], [2.074, -0.004, 5.927], [2.075, 4.149, 5.932], [6.238, 6.23, 7.52], [2.063, 2.069, 7.52], [2.063, 6.23, 7.52], [6.238, 2.068, 7.52], [4.151, 6.251, 9.113], [4.151, 2.042, 9.114], [8.305, 6.236, 9.145], [8.305, 2.055, 9.146], [4.152, 4.146, 10.402], [8.305, 4.146, 10.476], [4.151, 8.301, 10.526], [8.305, 8.298, 10.537], [2.109, 4.135, 11.85], [6.193, 4.138, 11.852], [6.222, 8.293, 11.918], [2.081, 8.292, 11.918], [2.258, 6.213, 13.553], [6.059, 6.214, 13.556], [6.065, 2.061, 13.558], [2.248, 2.059, 13.557], [0.004, 4.14, 13.749], [0.003, 1.985, 15.555], [0.003, 6.293, 15.556], [4.158, 6.224, 15.61], [4.158, 2.062, 15.608], [6.228, 8.295, 15.657], [2.092, 8.295, 15.657], [2.099, 4.142, 15.7], [6.221, 4.142, 15.701], [0.006, 8.294, 17.661], [2.08, 2.056, 17.673], [6.24, 2.056, 17.674], [6.24, 6.226, 17.674], [0.007, 4.14, 17.67], [2.08, 6.226, 17.674], [4.161, 8.295, 17.684], [4.161, 4.141, 17.684], [2.082, 4.141, 19.697], [0.008, 2.061, 19.696], [2.081, 8.294, 19.707], [0.008, 6.219, 19.697], [6.242, 4.141, 19.697], [4.162, 2.062, 19.7], [6.243, 8.294, 19.707], [4.162, 6.218, 19.701], [0.009, 4.139, 21.732], [6.24, 2.064, 21.729], [0.009, 8.295, 21.734], [6.241, 6.216, 21.731], [4.163, 4.139, 21.728], [2.086, 2.064, 21.729], [4.163, 8.295, 21.733], [2.086, 6.216, 21.731], [6.241, 4.138, 23.759], [4.164, 2.063, 23.766], [6.241, 8.295, 23.759], [4.164, 6.216, 23.758], [2.088, 4.138, 23.759], [0.01, 2.063, 23.766], [2.088, 8.295, 23.759], [0.01, 6.216, 23.759]]}, "structure_relaxed_in_r2scan": {"lattice_angstrom": [[8.308, 0.0, 0.0], [0.0, 8.308, 0.0], [-2.068, 2.061, 40.301]], "species": ["Ag", "Ag", "Ag", "Ag", "Ag", "Ag", "Ag", "Ag", "Ag", "Ag", "Ag", "Ag", "Ag", "Ag", "Ag", "Ag", "Ag", "Ag", "In", "In", "In", "In", "As", "As", "As", "As", "Ga", "Ga", "Ga", "Ga", "As", "As", "As", "As", "In", "In", "In", "In", "As", "As", "As", "As", "Ga", "Ga", "Ga", "Ga", "As", "As", "As", "As", "In", "In", "In", "In", "As", "As", "As", "As", "Ga", "Ga", "Ga", "Ga", "As", "As", "As", "As", "In", "In", "In", "In", "As", "As", "As", "As", "Ga", "Ga", "Ga", "Ga", "As", "As", "As", "As", "In", "In", "In", "In", "Ag", "Ag", "Ag", "Ag", "Ag", "Ag", "Ag", "Ag", "Ag", "Ag", "Ag", "Ag", "Ag", "Ag", "Ag", "Ag", "Ag", "Ag", "Ag", "Ag", "Ag", "Ag", "Ag", "Ag", "Ag", "Ag", "Ag", "Ag", "Ag", "Ag", "Ag", "Ag", "Ag", "Ag", "Ag", "Ag", "Ag", "Ag", "Ag", "Ag", "Ag"], "cartesian_positions_angstrom": [[4.154, 4.16, -14.595], [2.077, 6.228, -14.587], [8.309, 4.161, -14.595], [6.232, 2.088, -14.585], [6.232, 6.228, -14.59], [4.154, 0.003, -14.585], [2.077, 2.09, -14.593], [8.309, 0.003, -14.585], [4.153, 6.214, -12.595], [8.309, 6.214, -12.595], [4.154, 2.106, -12.597], [8.309, 2.106, -12.597], [2.077, 4.158, -12.539], [6.231, 4.165, -12.541], [6.231, 8.309, -12.515], [2.077, 0.007, -12.51], [8.308, 8.314, -10.648], [4.154, 8.314, -10.648], [2.077, 2.357, -10.42], [6.231, 5.971, -10.42], [2.077, 5.958, -10.417], [6.231, 2.367, -10.423], [4.154, 6.213, -8.704], [4.154, 2.098, -8.708], [8.308, 6.213, -8.704], [8.308, 2.098, -8.708], [0.002, -0.0, -7.312], [8.308, 4.157, -7.285], [4.157, -0.0, -7.312], [4.156, 4.157, -7.285], [6.234, 8.309, -5.935], [6.232, 4.154, -5.922], [2.079, 0.002, -5.936], [2.078, 4.152, -5.924], [6.231, 6.231, -4.323], [6.231, 2.077, -4.323], [2.077, 6.231, -4.323], [2.077, 2.077, -4.323], [0.0, 6.231, -2.726], [8.308, 2.077, -2.726], [4.154, 6.231, -2.726], [4.154, 2.077, -2.726], [0.0, 0.0, -1.363], [8.308, 4.154, -1.363], [4.154, 0.0, -1.363], [4.154, 4.154, -1.363], [6.231, 8.308, 0.0], [6.231, 4.154, 0.0], [2.077, 0.0, 0.0], [2.077, 4.154, 0.0], [6.231, 6.231, 1.597], [6.231, 2.077, 1.597], [2.077, 6.231, 1.597], [2.077, 2.077, 1.597], [0.0, 6.231, 3.195], [8.308, 2.077, 3.195], [4.154, 6.231, 3.195], [4.154, 2.077, 3.195], [0.0, 0.0, 4.557], [8.308, 4.154, 4.557], [4.154, 0.0, 4.557], [4.154, 4.154, 4.557], [6.234, 8.304, 5.922], [6.233, 4.15, 5.931], [2.074, -0.005, 5.922], [2.075, 4.15, 5.932], [6.239, 6.232, 7.534], [2.068, 2.066, 7.533], [2.068, 6.232, 7.534], [6.239, 2.066, 7.533], [4.154, 6.25, 9.124], [4.154, 2.042, 9.124], [8.308, 6.237, 9.15], [8.308, 2.055, 9.149], [4.155, 4.144, 10.433], [8.309, 4.144, 10.501], [4.154, 8.3, 10.554], [8.308, 8.3, 10.559], [2.118, 4.141, 11.871], [6.194, 4.142, 11.871], [6.234, 8.297, 11.93], [2.076, 8.296, 11.93], [2.259, 6.219, 13.587], [6.059, 6.22, 13.588], [6.062, 2.063, 13.589], [2.255, 2.062, 13.589], [0.004, 4.14, 13.798], [0.005, 1.975, 15.571], [0.005, 6.308, 15.569], [4.16, 6.228, 15.637], [4.159, 2.056, 15.638], [6.222, 8.295, 15.678], [2.097, 8.295, 15.679], [2.11, 4.142, 15.718], [6.21, 4.142, 15.719], [0.007, 8.295, 17.675], [2.08, 2.06, 17.683], [6.242, 2.06, 17.683], [6.242, 6.224, 17.674], [0.007, 4.142, 17.686], [2.079, 6.224, 17.674], [4.161, 8.295, 17.706], [4.161, 4.142, 17.707], [2.079, 4.144, 19.697], [0.008, 2.059, 19.693], [2.079, 8.294, 19.71], [0.008, 6.223, 19.693], [6.245, 4.144, 19.697], [4.162, 2.06, 19.699], [6.245, 8.294, 19.71], [4.162, 6.223, 19.701], [0.009, 4.138, 21.708], [6.241, 2.069, 21.704], [0.009, 8.3, 21.708], [6.241, 6.215, 21.703], [4.163, 4.136, 21.698], [2.085, 2.069, 21.705], [4.163, 8.299, 21.711], [2.084, 6.215, 21.703], [6.237, 4.139, 23.703], [4.163, 2.068, 23.723], [6.242, 8.299, 23.696], [4.163, 6.216, 23.708], [2.089, 4.139, 23.703], [0.009, 2.064, 23.723], [2.085, 8.299, 23.696], [0.009, 6.219, 23.707]]}}, {"contact_face": "(110)", "contact_strains_percent": [1.2, -4.6], "area_angstrom2": 69.0, "formula": "Ag54As32Ga16In20", "electron_barrier_eV": 0.11, "hole_barrier_eV": 0.41, "interface_energy_J_per_m2": 0.67, "rough_electron_barriers_at_the_semiconductors_upper_and_lower_faces_from_the_field_in_its_middle_eV": [0.19, 0.03], "k_mesh": [4, 4, 1], "largest_force_eV_per_angstrom": 0.044, "relaxation_settled": true, "thickest_mixed_layer_angstrom": 0.0, "contact_atoms": 54, "contact_atoms_over_3.6_angstrom_from_the_semiconductors": 34, "structure_from_the_learned_potential": {"lattice_angstrom": [[8.308, 0.0, 0.0], [0.0, 8.308, 0.0], [-0.007, 0.008, 38.728]], "species": ["Ag", "Ag", "Ag", "Ag", "Ag", "Ag", "Ag", "Ag", "Ag", "Ag", "Ag", "Ag", "Ag", "Ag", "Ag", "Ag", "Ag", "Ag", "In", "In", "In", "In", "As", "As", "As", "As", "Ga", "Ga", "Ga", "Ga", "As", "As", "As", "As", "In", "In", "In", "In", "As", "As", "As", "As", "Ga", "Ga", "Ga", "Ga", "As", "As", "As", "As", "In", "In", "In", "In", "As", "As", "As", "As", "Ga", "Ga", "Ga", "Ga", "As", "As", "As", "As", "In", "In", "In", "In", "As", "As", "As", "As", "Ga", "Ga", "Ga", "Ga", "As", "As", "As", "As", "In", "In", "In", "In", "Ag", "Ag", "Ag", "Ag", "Ag", "Ag", "Ag", "Ag", "Ag", "Ag", "Ag", "Ag", "Ag", "Ag", "Ag", "Ag", "Ag", "Ag", "Ag", "Ag", "Ag", "Ag", "Ag", "Ag", "Ag", "Ag", "Ag", "Ag", "Ag", "Ag", "Ag", "Ag", "Ag", "Ag", "Ag", "Ag"], "cartesian_positions_angstrom": [[8.315, 6.943, -14.807], [4.159, 6.942, -14.807], [8.315, 1.398, -14.801], [4.159, 1.398, -14.801], [8.314, 4.17, -14.82], [4.159, 4.17, -14.82], [6.237, 5.563, -13.343], [6.237, 2.771, -13.339], [2.083, 5.563, -13.342], [2.083, 2.77, -13.338], [6.237, 8.322, -13.252], [2.083, 8.322, -13.247], [8.311, 6.951, -11.895], [4.161, 6.952, -11.895], [8.311, 1.379, -11.885], [4.161, 1.379, -11.885], [8.314, 4.166, -11.882], [4.159, 4.166, -11.882], [2.078, 5.731, -10.296], [6.233, 2.604, -10.291], [2.079, 2.603, -10.293], [6.232, 5.729, -10.294], [4.153, 6.235, -8.686], [4.156, 2.08, -8.691], [8.311, 2.08, -8.691], [8.308, 6.235, -8.686], [0.004, 0.004, -7.306], [8.312, 4.156, -7.283], [4.158, 0.004, -7.307], [4.158, 4.156, -7.283], [6.235, 8.309, -5.939], [6.235, 4.154, -5.927], [2.081, 0.0, -5.939], [2.081, 4.154, -5.927], [6.231, 6.231, -4.323], [6.231, 2.077, -4.323], [2.077, 6.231, -4.323], [2.077, 2.077, -4.323], [0.0, 6.231, -2.726], [8.308, 2.077, -2.726], [4.154, 6.231, -2.726], [4.154, 2.077, -2.726], [0.0, 0.0, -1.363], [8.308, 4.154, -1.363], [4.154, 0.0, -1.363], [4.154, 4.154, -1.363], [6.231, 8.308, 0.0], [6.231, 4.154, 0.0], [2.077, 0.0, 0.0], [2.077, 4.154, 0.0], [6.231, 6.231, 1.597], [6.231, 2.077, 1.597], [2.077, 6.231, 1.597], [2.077, 2.077, 1.597], [0.0, 6.231, 3.195], [8.308, 2.077, 3.195], [4.154, 6.231, 3.195], [4.154, 2.077, 3.195], [0.0, 0.0, 4.557], [8.308, 4.154, 4.557], [4.154, 0.0, 4.557], [4.154, 4.154, 4.557], [6.232, 8.304, 5.925], [6.232, 4.149, 5.928], [2.077, -0.005, 5.925], [2.078, 4.149, 5.928], [2.074, 6.229, 7.521], [6.228, 6.229, 7.521], [6.228, 2.07, 7.522], [2.074, 2.069, 7.522], [8.305, 6.238, 9.127], [4.151, 6.238, 9.127], [8.306, 2.055, 9.128], [4.151, 2.055, 9.128], [4.153, 4.147, 10.454], [8.307, 4.147, 10.454], [4.154, 8.3, 10.52], [8.308, -0.008, 10.52], [6.23, 4.138, 11.837], [2.076, 4.138, 11.837], [2.077, 8.294, 11.908], [6.232, 8.294, 11.908], [6.227, 6.171, 13.504], [2.071, 6.171, 13.504], [6.226, 2.105, 13.506], [2.073, 2.105, 13.506], [8.303, 4.178, 14.88], [4.148, 4.179, 14.88], [4.15, 6.948, 15.193], [8.304, 6.946, 15.195], [8.306, 1.412, 15.214], [4.151, 1.414, 15.216], [6.226, 5.55, 16.5], [2.075, 5.549, 16.5], [6.229, 2.811, 16.507], [2.073, 2.81, 16.508], [2.074, 0.024, 16.591], [6.228, 0.025, 16.591], [4.152, 4.179, 17.957], [8.306, 4.181, 17.956], [4.151, 6.951, 18.071], [8.305, 6.952, 18.072], [8.305, 1.411, 18.083], [4.151, 1.41, 18.084], [2.074, 5.559, 19.472], [6.228, 5.559, 19.473], [2.074, 0.026, 19.546], [6.228, 0.026, 19.546], [2.074, 2.802, 19.48], [6.229, 2.802, 19.48], [8.306, 6.946, 20.992], [4.151, 6.946, 20.992], [8.306, 1.412, 20.999], [4.152, 1.412, 20.999], [8.306, 4.179, 20.947], [4.152, 4.18, 20.948], [6.229, 0.025, 22.485], [2.075, 0.025, 22.485], [6.229, 2.797, 22.442], [2.075, 2.797, 22.442], [6.229, 5.561, 22.437], [2.075, 5.561, 22.437]]}, "structure_relaxed_in_r2scan": {"lattice_angstrom": [[8.308, 0.0, 0.0], [0.0, 8.308, 0.0], [-0.007, 0.008, 38.733]], "species": ["Ag", "Ag", "Ag", "Ag", "Ag", "Ag", "Ag", "Ag", "Ag", "Ag", "Ag", "Ag", "Ag", "Ag", "Ag", "Ag", "Ag", "Ag", "In", "In", "In", "In", "As", "As", "As", "As", "Ga", "Ga", "Ga", "Ga", "As", "As", "As", "As", "In", "In", "In", "In", "As", "As", "As", "As", "Ga", "Ga", "Ga", "Ga", "As", "As", "As", "As", "In", "In", "In", "In", "As", "As", "As", "As", "Ga", "Ga", "Ga", "Ga", "As", "As", "As", "As", "In", "In", "In", "In", "As", "As", "As", "As", "Ga", "Ga", "Ga", "Ga", "As", "As", "As", "As", "In", "In", "In", "In", "Ag", "Ag", "Ag", "Ag", "Ag", "Ag", "Ag", "Ag", "Ag", "Ag", "Ag", "Ag", "Ag", "Ag", "Ag", "Ag", "Ag", "Ag", "Ag", "Ag", "Ag", "Ag", "Ag", "Ag", "Ag", "Ag", "Ag", "Ag", "Ag", "Ag", "Ag", "Ag", "Ag", "Ag", "Ag", "Ag"], "cartesian_positions_angstrom": [[8.313, 6.939, -14.842], [4.158, 6.939, -14.842], [8.313, 1.399, -14.839], [4.158, 1.399, -14.839], [8.313, 4.169, -14.798], [4.158, 4.169, -14.798], [6.236, 5.556, -13.344], [6.236, 2.777, -13.341], [2.082, 5.556, -13.344], [2.082, 2.776, -13.341], [6.235, 8.32, -13.276], [2.081, 8.32, -13.273], [8.311, 6.954, -11.941], [4.159, 6.954, -11.941], [8.311, 1.374, -11.938], [4.159, 1.374, -11.938], [8.313, 4.165, -11.863], [4.159, 4.165, -11.863], [2.079, 5.806, -10.329], [6.234, 2.524, -10.326], [2.08, 2.521, -10.327], [6.233, 5.803, -10.327], [4.156, 6.242, -8.67], [4.156, 2.074, -8.671], [8.311, 2.074, -8.671], [8.31, 6.242, -8.67], [0.002, 0.004, -7.29], [8.311, 4.158, -7.288], [4.156, 0.004, -7.29], [4.156, 4.158, -7.288], [6.233, 8.309, -5.925], [6.234, 4.155, -5.921], [2.079, 0.001, -5.925], [2.079, 4.155, -5.921], [6.231, 6.231, -4.323], [6.231, 2.077, -4.323], [2.077, 6.231, -4.323], [2.077, 2.077, -4.323], [0.0, 6.231, -2.726], [8.308, 2.077, -2.726], [4.154, 6.231, -2.726], [4.154, 2.077, -2.726], [0.0, 0.0, -1.363], [8.308, 4.154, -1.363], [4.154, 0.0, -1.363], [4.154, 4.154, -1.363], [6.231, 8.308, 0.0], [6.231, 4.154, 0.0], [2.077, 0.0, 0.0], [2.077, 4.154, 0.0], [6.231, 6.231, 1.597], [6.231, 2.077, 1.597], [2.077, 6.231, 1.597], [2.077, 2.077, 1.597], [0.0, 6.231, 3.195], [8.308, 2.077, 3.195], [4.154, 6.231, 3.195], [4.154, 2.077, 3.195], [0.0, 0.0, 4.557], [8.308, 4.154, 4.557], [4.154, 0.0, 4.557], [4.154, 4.154, 4.557], [6.231, 8.305, 5.915], [6.231, 4.151, 5.926], [2.077, -0.003, 5.915], [2.077, 4.151, 5.926], [2.076, 6.234, 7.522], [6.23, 6.234, 7.522], [6.23, 2.067, 7.522], [2.076, 2.067, 7.522], [8.307, 6.242, 9.118], [4.153, 6.242, 9.118], [8.307, 2.054, 9.118], [4.153, 2.054, 9.118], [4.153, 4.148, 10.453], [8.307, 4.148, 10.453], [4.153, 8.301, 10.523], [8.307, -0.007, 10.523], [6.23, 4.146, 11.817], [2.076, 4.146, 11.817], [2.076, 8.299, 11.904], [6.23, 8.299, 11.904], [6.229, 6.166, 13.526], [2.075, 6.166, 13.526], [6.229, 2.124, 13.526], [2.076, 2.124, 13.526], [8.306, 4.179, 14.88], [4.151, 4.179, 14.88], [4.152, 6.944, 15.214], [8.306, 6.943, 15.215], [8.306, 1.417, 15.23], [4.152, 1.418, 15.231], [6.228, 5.55, 16.512], [2.075, 5.55, 16.513], [6.229, 2.811, 16.518], [2.074, 2.811, 16.518], [2.075, 0.025, 16.601], [6.229, 0.025, 16.6], [4.152, 4.179, 17.984], [8.306, 4.18, 17.984], [4.152, 6.956, 18.108], [8.306, 6.956, 18.108], [8.306, 1.404, 18.116], [4.152, 1.404, 18.117], [2.075, 5.557, 19.469], [6.229, 5.557, 19.469], [2.074, 0.025, 19.569], [6.229, 0.025, 19.568], [2.075, 2.803, 19.476], [6.229, 2.803, 19.476], [8.306, 6.944, 20.994], [4.152, 6.944, 20.994], [8.306, 1.414, 21.0], [4.152, 1.414, 21.0], [8.306, 4.179, 20.961], [4.152, 4.179, 20.961], [6.229, 0.024, 22.489], [2.074, 0.024, 22.489], [6.229, 2.808, 22.453], [2.074, 2.808, 22.453], [6.228, 5.549, 22.45], [2.074, 5.549, 22.45]]}}, {"contact_face": "(111)", "contact_strains_percent": [1.2, -2.6], "area_angstrom2": 86.3, "formula": "Ag72As39Ga20In23", "electron_barrier_eV": 0.08, "hole_barrier_eV": 0.44, "interface_energy_J_per_m2": 0.87, "rough_electron_barriers_at_the_semiconductors_upper_and_lower_faces_from_the_field_in_its_middle_eV": [0.13, 0.02], "k_mesh": [6, 2, 1], "largest_force_eV_per_angstrom": 0.045, "relaxation_settled": true, "thickest_mixed_layer_angstrom": 0.0, "contact_atoms": 72, "contact_atoms_over_3.6_angstrom_from_the_semiconductors": 48, "structure_from_the_learned_potential": {"lattice_angstrom": [[4.154, 4.154, 0.0], [-12.462, 8.308, 0.0], [6.563, -3.544, 39.185]], "species": ["Ag", "Ag", "Ag", "Ag", "Ag", "Ag", "Ag", "Ag", "Ag", "Ag", "Ag", "Ag", "Ag", "Ag", "Ag", "Ag", "Ag", "Ag", "Ag", "Ag", "Ag", "Ag", "Ag", "Ag", "As", "As", "As", "As", "In", "In", "In", "Ga", "Ga", "Ga", "Ga", "Ga", "As", "As", "As", "As", "As", "In", "In", "In", "In", "In", "As", "As", "As", "As", "As", "Ga", "Ga", "Ga", "Ga", "Ga", "As", "As", "As", "As", "As", "In", "In", "In", "In", "In", "As", "As", "As", "As", "As", "Ga", "Ga", "Ga", "Ga", "Ga", "As", "As", "As", "As", "As", "In", "In", "In", "In", "In", "As", "As", "As", "As", "As", "Ga", "Ga", "Ga", "Ga", "Ga", "As", "As", "As", "As", "As", "In", "In", "In", "In", "In", "Ag", "Ag", "Ag", "Ag", "Ag", "Ag", "Ag", "Ag", "Ag", "Ag", "Ag", "Ag", "Ag", "Ag", "Ag", "Ag", "Ag", "Ag", "Ag", "Ag", "Ag", "Ag", "Ag", "Ag", "Ag", "Ag", "Ag", "Ag", "Ag", "Ag", "Ag", "Ag", "Ag", "Ag", "Ag", "Ag", "Ag", "Ag", "Ag", "Ag", "Ag", "Ag", "Ag", "Ag", "Ag", "Ag", "Ag", "Ag"], "cartesian_positions_angstrom": [[0.157, 4.922, -13.648], [-1.97, 2.866, -13.599], [-6.834, 11.84, -13.79], [-6.138, 9.079, -13.644], [-8.874, 9.776, -13.859], [-0.583, 7.698, -13.769], [-8.222, 7.0, -13.738], [0.781, 2.182, -13.907], [-2.658, 5.621, -13.763], [-3.396, 8.401, -13.824], [2.904, 4.333, -13.928], [-5.484, 6.31, -13.845], [-7.369, 10.326, -11.306], [-0.388, 3.381, -11.244], [-4.628, 9.616, -11.245], [-3.213, 4.102, -11.275], [-9.451, 8.258, -11.419], [1.672, 5.506, -10.991], [-1.098, 6.102, -11.397], [-12.186, 8.966, -11.496], [-6.696, 7.505, -11.285], [-6.017, 4.693, -11.479], [-10.084, 11.162, -11.731], [-3.982, 6.825, -11.524], [-0.034, 6.109, -8.79], [-8.004, 6.413, -8.806], [-8.006, 10.421, -8.697], [-0.499, 2.006, -8.707], [-5.312, 5.948, -9.015], [-2.583, 6.948, -9.129], [1.981, 1.697, -9.316], [-8.216, 8.361, -7.294], [-4.17, 4.06, -7.37], [-4.07, 8.505, -7.363], [-0.064, -0.035, -7.261], [-0.092, 4.093, -7.334], [-10.36, 8.323, -5.957], [-6.209, 4.15, -5.9], [-6.134, 8.315, -5.955], [2.0, 4.128, -5.932], [-2.136, 4.161, -5.949], [-6.231, 10.385, -4.323], [-2.077, 6.231, -4.323], [-6.231, 6.231, -4.323], [-10.385, 10.385, -4.323], [-2.077, 2.077, -4.323], [-8.308, 6.231, -2.726], [0.0, 6.231, -2.726], [-4.154, 6.231, -2.726], [-8.308, 10.385, -2.726], [0.0, 2.077, -2.726], [-8.308, 8.308, -1.363], [-4.154, 4.154, -1.363], [-4.154, 8.308, -1.363], [0.0, 0.0, -1.363], [0.0, 4.154, -1.363], [-10.385, 8.308, 0.0], [-6.231, 4.154, 0.0], [-6.231, 8.308, 0.0], [2.077, 4.154, 0.0], [-2.077, 4.154, 0.0], [-6.231, 10.385, 1.597], [-2.077, 6.231, 1.597], [-6.231, 6.231, 1.597], [-10.385, 10.385, 1.597], [-2.077, 2.077, 1.597], [-8.308, 6.231, 3.195], [0.0, 6.231, 3.195], [-4.154, 6.231, 3.195], [-8.308, 10.385, 3.195], [0.0, 2.077, 3.195], [-8.308, 8.308, 4.557], [-4.154, 4.154, 4.557], [-4.154, 8.308, 4.557], [0.0, 0.0, 4.557], [0.0, 4.154, 4.557], [-10.388, 8.301, 5.928], [-6.233, 4.164, 5.93], [-6.228, 8.306, 5.926], [2.08, 4.136, 5.928], [-2.077, 4.15, 5.924], [-2.097, 6.235, 7.509], [-2.063, 2.065, 7.507], [-6.238, 10.379, 7.524], [2.066, 2.061, 7.533], [-6.223, 6.241, 7.534], [-0.002, 6.223, 9.081], [-8.312, 6.254, 9.13], [-8.312, 10.349, 9.136], [-0.008, 2.053, 9.142], [-4.148, 6.241, 9.147], [-0.011, 4.172, 10.454], [-4.148, 4.118, 10.457], [-8.309, 12.411, 10.489], [-4.148, 8.352, 10.487], [-8.323, 8.297, 10.54], [2.048, 4.12, 11.857], [-2.076, 4.135, 11.852], [-6.201, 4.155, 11.869], [-6.207, 8.296, 11.907], [-10.425, 8.295, 11.935], [-5.642, 6.208, 13.438], [-1.857, 2.042, 13.443], [-2.249, 6.22, 13.457], [1.55, 2.099, 13.477], [-6.296, 10.354, 13.548], [-4.527, 8.435, 15.672], [-7.944, 11.833, 15.724], [-3.874, 5.653, 15.691], [-0.286, 2.173, 15.721], [1.745, 4.26, 15.731], [-1.046, 4.956, 15.751], [-3.147, 2.861, 15.789], [-7.283, 9.086, 15.87], [-1.75, 7.726, 15.811], [-9.331, 7.037, 15.924], [-9.982, 9.793, 15.971], [-6.652, 6.327, 15.951], [3.329, 4.746, 18.144], [-1.52, 3.356, 18.158], [-4.297, 4.068, 18.153], [0.542, 5.435, 18.183], [-2.234, 6.111, 18.188], [-4.979, 6.833, 18.199], [1.229, 2.687, 18.224], [-5.676, 9.579, 18.261], [-10.538, 8.204, 18.281], [-2.936, 8.873, 18.22], [-8.432, 10.298, 18.301], [-7.769, 7.531, 18.282], [-0.638, 6.623, 20.578], [-2.03, 1.776, 20.573], [-2.718, 4.531, 20.588], [0.042, 3.859, 20.598], [2.818, 3.175, 20.616], [-6.861, 10.778, 20.687], [-8.256, 5.936, 20.622], [0.738, 1.088, 20.613], [-8.944, 8.701, 20.694], [-6.177, 8.018, 20.621], [-3.41, 7.307, 20.593], [-5.483, 5.238, 20.567], [-1.132, 5.034, 23.012], [1.614, 4.355, 22.998], [-3.223, 2.948, 23.03], [-0.466, 2.27, 22.977], [-10.138, 9.89, 23.022], [-7.354, 9.192, 23.105], [-4.596, 8.518, 22.975], [-8.063, 11.966, 23.022], [-9.427, 7.113, 23.108], [-6.675, 6.454, 22.946], [-3.905, 5.718, 22.969], [-1.824, 7.813, 22.951]]}, "structure_relaxed_in_r2scan": {"lattice_angstrom": [[4.154, 4.154, 0.0], [-12.462, 8.308, 0.0], [6.563, -3.553, 39.181]], "species": ["Ag", "Ag", "Ag", "Ag", "Ag", "Ag", "Ag", "Ag", "Ag", "Ag", "Ag", "Ag", "Ag", "Ag", "Ag", "Ag", "Ag", "Ag", "Ag", "Ag", "Ag", "Ag", "Ag", "Ag", "As", "As", "As", "As", "In", "In", "In", "Ga", "Ga", "Ga", "Ga", "Ga", "As", "As", "As", "As", "As", "In", "In", "In", "In", "In", "As", "As", "As", "As", "As", "Ga", "Ga", "Ga", "Ga", "Ga", "As", "As", "As", "As", "As", "In", "In", "In", "In", "In", "As", "As", "As", "As", "As", "Ga", "Ga", "Ga", "Ga", "Ga", "As", "As", "As", "As", "As", "In", "In", "In", "In", "In", "As", "As", "As", "As", "As", "Ga", "Ga", "Ga", "Ga", "Ga", "As", "As", "As", "As", "As", "In", "In", "In", "In", "In", "Ag", "Ag", "Ag", "Ag", "Ag", "Ag", "Ag", "Ag", "Ag", "Ag", "Ag", "Ag", "Ag", "Ag", "Ag", "Ag", "Ag", "Ag", "Ag", "Ag", "Ag", "Ag", "Ag", "Ag", "Ag", "Ag", "Ag", "Ag", "Ag", "Ag", "Ag", "Ag", "Ag", "Ag", "Ag", "Ag", "Ag", "Ag", "Ag", "Ag", "Ag", "Ag", "Ag", "Ag", "Ag", "Ag", "Ag", "Ag"], "cartesian_positions_angstrom": [[0.159, 4.941, -13.665], [-1.973, 2.887, -13.624], [-6.835, 11.856, -13.819], [-6.139, 9.103, -13.683], [-8.873, 9.798, -13.886], [-0.585, 7.715, -13.797], [-8.224, 7.02, -13.781], [0.775, 2.204, -13.935], [-2.653, 5.642, -13.787], [-3.4, 8.42, -13.841], [2.905, 4.344, -13.949], [-5.483, 6.336, -13.862], [-7.382, 10.359, -11.32], [-0.401, 3.398, -11.271], [-4.617, 9.663, -11.288], [-3.202, 4.126, -11.337], [-9.453, 8.291, -11.484], [1.668, 5.536, -11.048], [-1.083, 6.131, -11.425], [-12.196, 8.99, -11.534], [-6.688, 7.55, -11.354], [-6.01, 4.715, -11.487], [-10.103, 11.187, -11.756], [-3.981, 6.844, -11.534], [-0.037, 6.126, -8.742], [-7.984, 6.354, -8.783], [-8.036, 10.404, -8.665], [-0.486, 2.017, -8.685], [-5.319, 5.964, -9.008], [-2.588, 6.857, -9.146], [1.98, 1.685, -9.378], [-8.216, 8.339, -7.3], [-4.182, 4.068, -7.346], [-4.056, 8.478, -7.329], [-0.067, -0.035, -7.261], [-0.085, 4.094, -7.32], [-10.358, 8.31, -5.95], [-6.206, 4.144, -5.869], [-6.136, 8.306, -5.945], [2.001, 4.134, -5.921], [-2.137, 4.163, -5.934], [-6.231, 10.385, -4.323], [-2.077, 6.231, -4.323], [-6.231, 6.231, -4.323], [-10.385, 10.385, -4.323], [-2.077, 2.077, -4.323], [-8.308, 6.231, -2.726], [0.0, 6.231, -2.726], [-4.154, 6.231, -2.726], [-8.308, 10.385, -2.726], [0.0, 2.077, -2.726], [-8.308, 8.308, -1.363], [-4.154, 4.154, -1.363], [-4.154, 8.308, -1.363], [0.0, 0.0, -1.363], [0.0, 4.154, -1.363], [-10.385, 8.308, 0.0], [-6.231, 4.154, 0.0], [-6.231, 8.308, 0.0], [2.077, 4.154, 0.0], [-2.077, 4.154, 0.0], [-6.231, 10.385, 1.597], [-2.077, 6.231, 1.597], [-6.231, 6.231, 1.597], [-10.385, 10.385, 1.597], [-2.077, 2.077, 1.597], [-8.308, 6.231, 3.195], [0.0, 6.231, 3.195], [-4.154, 6.231, 3.195], [-8.308, 10.385, 3.195], [0.0, 2.077, 3.195], [-8.308, 8.308, 4.557], [-4.154, 4.154, 4.557], [-4.154, 8.308, 4.557], [0.0, 0.0, 4.557], [0.0, 4.154, 4.557], [-10.387, 8.303, 5.92], [-6.234, 4.166, 5.92], [-6.23, 8.309, 5.919], [2.079, 4.137, 5.918], [-2.078, 4.153, 5.916], [-2.101, 6.237, 7.511], [-2.061, 2.066, 7.506], [-6.236, 10.382, 7.528], [2.069, 2.063, 7.534], [-6.223, 6.242, 7.534], [-0.003, 6.227, 9.064], [-8.31, 6.26, 9.123], [-8.311, 10.353, 9.129], [-0.007, 2.052, 9.128], [-4.154, 6.246, 9.138], [-0.009, 4.173, 10.44], [-4.16, 4.121, 10.452], [-8.311, 12.417, 10.489], [-4.15, 8.355, 10.486], [-8.316, 8.302, 10.54], [2.043, 4.136, 11.827], [-2.075, 4.136, 11.806], [-6.211, 4.153, 11.852], [-6.207, 8.306, 11.899], [-10.42, 8.319, 11.918], [-5.631, 6.206, 13.454], [-1.875, 2.058, 13.451], [-2.217, 6.199, 13.46], [1.508, 2.128, 13.481], [-6.338, 10.38, 13.556], [-4.525, 8.417, 15.766], [-7.932, 11.826, 15.773], [-3.862, 5.655, 15.688], [-0.28, 2.166, 15.733], [1.76, 4.252, 15.734], [-1.032, 4.954, 15.764], [-3.147, 2.859, 15.795], [-7.268, 9.071, 15.878], [-1.748, 7.724, 15.809], [-9.325, 7.022, 15.936], [-9.966, 9.783, 15.961], [-6.638, 6.317, 15.969], [3.332, 4.742, 18.166], [-1.525, 3.354, 18.148], [-4.296, 4.064, 18.155], [0.542, 5.427, 18.177], [-2.241, 6.104, 18.172], [-4.978, 6.824, 18.216], [1.224, 2.681, 18.212], [-5.683, 9.574, 18.273], [-10.536, 8.205, 18.286], [-2.933, 8.864, 18.229], [-8.435, 10.296, 18.304], [-7.765, 7.538, 18.29], [-0.639, 6.622, 20.554], [-2.029, 1.778, 20.551], [-2.712, 4.529, 20.577], [0.043, 3.854, 20.585], [2.811, 3.17, 20.608], [-6.854, 10.778, 20.679], [-8.25, 5.934, 20.602], [0.747, 1.092, 20.617], [-8.944, 8.703, 20.694], [-6.17, 8.012, 20.621], [-3.406, 7.298, 20.59], [-5.483, 5.239, 20.562], [-1.13, 5.041, 22.98], [1.616, 4.365, 22.973], [-3.224, 2.952, 22.996], [-0.466, 2.273, 22.961], [-10.136, 9.898, 23.022], [-7.348, 9.2, 23.078], [-4.595, 8.528, 22.957], [-8.062, 11.967, 23.0], [-9.422, 7.112, 23.088], [-6.682, 6.46, 22.942], [-3.907, 5.721, 22.952], [-1.82, 7.819, 22.927]]}}, {"contact_face": "(100)", "contact_strains_percent": [1.2, 1.2], "area_angstrom2": 86.3, "formula": "Ag72As40Ga20In23", "electron_barrier_eV": 0.15, "hole_barrier_eV": 0.37, "interface_energy_J_per_m2": 0.99, "rough_electron_barriers_at_the_semiconductors_upper_and_lower_faces_from_the_field_in_its_middle_eV": [0.06, 0.25], "depth_of_the_deepest_atom_whose_bonding_differs_from_the_bulks_angstrom": 4.4, "k_mesh": [4, 4, 1], "largest_force_eV_per_angstrom": 0.03, "relaxation_settled": true, "thickest_mixed_layer_angstrom": 0.8, "contact_atoms": 72, "contact_atoms_over_3.6_angstrom_from_the_semiconductors": 51, "structure_from_the_learned_potential": {"lattice_angstrom": [[4.154, 8.308, 0.0], [-8.308, 4.154, 0.0], [-0.258, 0.206, 39.526]], "species": ["Ag", "Ag", "Ag", "Ag", "Ag", "Ag", "Ag", "Ag", "Ag", "Ag", "Ag", "Ag", "Ag", "Ag", "Ag", "Ag", "Ag", "Ag", "Ag", "Ag", "As", "As", "As", "As", "As", "In", "In", "In", "Ag", "Ga", "Ga", "Ga", "Ga", "Ga", "As", "As", "As", "As", "As", "In", "In", "In", "In", "In", "As", "As", "As", "As", "As", "Ga", "Ga", "Ga", "Ga", "Ga", "As", "As", "As", "As", "As", "In", "In", "In", "In", "In", "As", "As", "As", "As", "As", "Ga", "Ga", "Ga", "Ga", "Ga", "As", "As", "As", "As", "As", "In", "In", "In", "In", "In", "As", "As", "As", "As", "As", "Ga", "Ga", "Ga", "Ga", "Ga", "As", "As", "As", "As", "As", "In", "In", "In", "In", "In", "Ag", "Ag", "Ag", "Ag", "Ag", "Ag", "Ag", "Ag", "Ag", "Ag", "Ag", "Ag", "Ag", "Ag", "Ag", "Ag", "Ag", "Ag", "Ag", "Ag", "Ag", "Ag", "Ag", "Ag", "Ag", "Ag", "Ag", "Ag", "Ag", "Ag", "Ag", "Ag", "Ag", "Ag", "Ag", "Ag", "Ag", "Ag", "Ag", "Ag", "Ag", "Ag", "Ag", "Ag", "Ag", "Ag", "Ag", "Ag", "Ag", "Ag", "Ag"], "cartesian_positions_angstrom": [[2.31, 6.026, -13.658], [-3.873, 3.981, -13.758], [2.782, 8.978, -13.711], [-0.605, 6.452, -13.57], [-0.944, 3.613, -13.677], [-3.436, 6.83, -13.585], [-2.659, 12.652, -13.649], [-6.361, 7.213, -13.604], [-3.082, 9.739, -13.647], [-0.208, 9.38, -13.692], [0.655, 4.757, -11.612], [-4.343, 11.424, -11.629], [-2.155, 5.276, -11.249], [1.093, 7.85, -11.727], [1.566, 10.721, -11.822], [-4.717, 8.525, -11.635], [-5.04, 5.45, -11.648], [0.21, 1.814, -11.613], [-1.532, 10.958, -11.634], [-1.826, 8.11, -11.538], [-3.973, 3.576, -9.862], [-0.24, 1.982, -8.57], [-3.822, 10.478, -8.606], [-3.91, 6.664, -8.816], [-0.357, 5.945, -8.814], [2.112, 6.239, -9.689], [-6.346, 7.062, -9.742], [-2.693, 1.117, -9.36], [-1.35, 9.738, -9.063], [-4.128, 4.572, -7.49], [-4.164, 8.472, -7.197], [0.105, -0.007, -7.183], [-0.126, 4.094, -7.23], [-0.025, 8.011, -7.401], [-6.096, 4.175, -5.955], [2.018, 4.16, -5.914], [2.068, 8.272, -5.951], [-2.194, 4.156, -5.937], [-2.038, 8.32, -5.92], [-2.077, 10.385, -4.323], [-6.231, 6.231, -4.323], [2.077, 6.231, -4.323], [-2.077, 2.077, -4.323], [-2.077, 6.231, -4.323], [-4.154, 2.077, -2.726], [-4.154, 6.231, -2.726], [-4.154, 10.385, -2.726], [0.0, 2.077, -2.726], [0.0, 6.231, -2.726], [-4.154, 4.154, -1.363], [-4.154, 8.308, -1.363], [0.0, 0.0, -1.363], [0.0, 4.154, -1.363], [0.0, 8.308, -1.363], [-6.231, 4.154, 0.0], [2.077, 4.154, 0.0], [2.077, 8.308, 0.0], [-2.077, 4.154, 0.0], [-2.077, 8.308, 0.0], [-2.077, 10.385, 1.597], [-6.231, 6.231, 1.597], [2.077, 6.231, 1.597], [-2.077, 2.077, 1.597], [-2.077, 6.231, 1.597], [-4.154, 2.077, 3.195], [-4.154, 6.231, 3.195], [-4.154, 10.385, 3.195], [0.0, 2.077, 3.195], [0.0, 6.231, 3.195], [-4.154, 4.154, 4.557], [-4.154, 8.308, 4.557], [0.0, 0.0, 4.557], [0.0, 4.154, 4.557], [0.0, 8.308, 4.557], [-6.231, 4.147, 5.927], [2.076, 4.158, 5.932], [2.079, 8.295, 5.932], [-2.077, 4.152, 5.927], [-2.077, 8.302, 5.926], [-2.08, 2.072, 7.513], [-6.235, 6.227, 7.513], [-2.083, 10.378, 7.52], [-2.079, 6.227, 7.523], [2.073, 6.226, 7.541], [-0.003, 2.072, 9.113], [-4.155, 2.092, 9.124], [-0.016, 6.28, 9.141], [-4.161, 6.2, 9.128], [-4.144, 10.32, 9.139], [4.126, 8.27, 10.436], [0.027, 4.178, 10.444], [-4.157, 4.145, 10.503], [-0.025, 8.373, 10.525], [-4.138, 8.228, 10.528], [2.08, 8.29, 11.857], [2.07, 4.142, 11.867], [-6.275, 4.092, 11.887], [-2.04, 4.173, 11.893], [-2.079, 8.289, 11.969], [-6.707, 6.226, 13.41], [-1.603, 2.036, 13.415], [-1.366, 6.234, 13.514], [2.084, 6.22, 13.524], [-2.775, 10.343, 13.522], [-4.148, 4.182, 13.828], [-4.506, 11.575, 15.575], [0.358, 5.071, 15.583], [-4.983, 8.702, 15.61], [0.844, 7.944, 15.603], [0.004, 2.09, 15.68], [-2.069, 8.319, 15.686], [-5.367, 5.839, 15.796], [-2.935, 2.499, 15.792], [-5.746, 2.927, 15.842], [-2.555, 5.411, 15.855], [1.643, 3.384, 17.687], [-1.635, 0.798, 17.689], [2.083, 6.248, 17.685], [-7.1, 4.584, 17.742], [-1.201, 3.747, 17.743], [-3.332, 9.978, 17.748], [-0.808, 6.671, 17.751], [-0.396, 9.513, 17.771], [-3.748, 7.132, 17.773], [-4.151, 4.163, 17.842], [-2.475, 5.422, 19.775], [-2.879, 2.48, 19.769], [0.86, 7.894, 19.783], [0.432, 5.007, 19.77], [-5.419, 5.851, 19.759], [-5.822, 2.908, 19.78], [-2.07, 8.324, 19.799], [0.004, 2.088, 19.766], [3.733, 7.484, 19.779], [-5.0, 8.757, 19.776], [-4.15, 4.169, 21.786], [-0.403, 9.567, 21.812], [-0.813, 6.66, 21.804], [-1.233, 3.754, 21.798], [-7.058, 4.582, 21.796], [-3.329, 9.977, 21.815], [-3.746, 7.075, 21.793], [-1.653, 0.842, 21.822], [2.082, 6.242, 21.827], [1.667, 3.342, 21.798], [-5.832, 2.92, 23.818], [-2.086, 8.303, 23.828], [-2.467, 5.434, 23.808], [-2.892, 2.514, 23.824], [3.734, 7.477, 23.837], [-4.984, 8.71, 23.865], [-5.396, 5.837, 23.828], [0.817, 7.901, 23.861], [0.437, 5.0, 23.85], [0.03, 2.1, 23.823]]}, "structure_relaxed_in_r2scan": {"lattice_angstrom": [[4.154, 8.308, 0.0], [-8.308, 4.154, 0.0], [-0.238, 0.22, 39.628]], "species": ["Ag", "Ag", "Ag", "Ag", "Ag", "Ag", "Ag", "Ag", "Ag", "Ag", "Ag", "Ag", "Ag", "Ag", "Ag", "Ag", "Ag", "Ag", "Ag", "Ag", "As", "As", "As", "As", "As", "In", "In", "In", "Ag", "Ga", "Ga", "Ga", "Ga", "Ga", "As", "As", "As", "As", "As", "In", "In", "In", "In", "In", "As", "As", "As", "As", "As", "Ga", "Ga", "Ga", "Ga", "Ga", "As", "As", "As", "As", "As", "In", "In", "In", "In", "In", "As", "As", "As", "As", "As", "Ga", "Ga", "Ga", "Ga", "Ga", "As", "As", "As", "As", "As", "In", "In", "In", "In", "In", "As", "As", "As", "As", "As", "Ga", "Ga", "Ga", "Ga", "Ga", "As", "As", "As", "As", "As", "In", "In", "In", "In", "In", "Ag", "Ag", "Ag", "Ag", "Ag", "Ag", "Ag", "Ag", "Ag", "Ag", "Ag", "Ag", "Ag", "Ag", "Ag", "Ag", "Ag", "Ag", "Ag", "Ag", "Ag", "Ag", "Ag", "Ag", "Ag", "Ag", "Ag", "Ag", "Ag", "Ag", "Ag", "Ag", "Ag", "Ag", "Ag", "Ag", "Ag", "Ag", "Ag", "Ag", "Ag", "Ag", "Ag", "Ag", "Ag", "Ag", "Ag", "Ag", "Ag", "Ag", "Ag"], "cartesian_positions_angstrom": [[2.298, 6.018, -13.686], [-3.876, 3.976, -13.783], [2.768, 8.982, -13.737], [-0.611, 6.436, -13.6], [-0.945, 3.604, -13.718], [-3.444, 6.825, -13.628], [-2.66, 12.638, -13.678], [-6.35, 7.18, -13.625], [-3.09, 9.739, -13.678], [-0.212, 9.372, -13.715], [0.671, 4.73, -11.653], [-4.355, 11.414, -11.674], [-2.133, 5.276, -11.258], [1.079, 7.824, -11.736], [1.576, 10.71, -11.851], [-4.717, 8.521, -11.657], [-5.027, 5.454, -11.661], [0.231, 1.795, -11.639], [-1.536, 10.96, -11.659], [-1.841, 8.108, -11.583], [-3.936, 3.59, -9.868], [-0.221, 1.99, -8.557], [-3.841, 10.464, -8.539], [-3.913, 6.663, -8.769], [-0.331, 5.99, -8.787], [2.129, 6.202, -9.711], [-6.325, 7.07, -9.742], [-2.682, 1.124, -9.373], [-1.377, 9.788, -9.071], [-4.134, 4.558, -7.484], [-4.176, 8.463, -7.155], [0.087, 0.005, -7.166], [-0.124, 4.107, -7.243], [-0.022, 8.07, -7.414], [-6.104, 4.172, -5.943], [2.003, 4.159, -5.898], [2.053, 8.278, -5.931], [-2.194, 4.156, -5.935], [-2.035, 8.318, -5.9], [-2.077, 10.385, -4.323], [-6.231, 6.231, -4.323], [2.077, 6.231, -4.323], [-2.077, 2.077, -4.323], [-2.077, 6.231, -4.323], [-4.154, 2.077, -2.726], [-4.154, 6.231, -2.726], [-4.154, 10.385, -2.726], [0.0, 2.077, -2.726], [0.0, 6.231, -2.726], [-4.154, 4.154, -1.363], [-4.154, 8.308, -1.363], [0.0, 0.0, -1.363], [0.0, 4.154, -1.363], [0.0, 8.308, -1.363], [-6.231, 4.154, 0.0], [2.077, 4.154, 0.0], [2.077, 8.308, 0.0], [-2.077, 4.154, 0.0], [-2.077, 8.308, 0.0], [-2.077, 10.385, 1.597], [-6.231, 6.231, 1.597], [2.077, 6.231, 1.597], [-2.077, 2.077, 1.597], [-2.077, 6.231, 1.597], [-4.154, 2.077, 3.195], [-4.154, 6.231, 3.195], [-4.154, 10.385, 3.195], [0.0, 2.077, 3.195], [0.0, 6.231, 3.195], [-4.154, 4.154, 4.557], [-4.154, 8.308, 4.557], [0.0, 0.0, 4.557], [0.0, 4.154, 4.557], [0.0, 8.308, 4.557], [-6.233, 4.145, 5.917], [2.074, 4.155, 5.924], [2.079, 8.299, 5.924], [-2.076, 4.155, 5.917], [-2.078, 8.304, 5.92], [-2.073, 2.076, 7.508], [-6.24, 6.223, 7.508], [-2.086, 10.379, 7.519], [-2.075, 6.227, 7.519], [2.074, 6.226, 7.536], [-0.003, 2.071, 9.11], [-4.149, 2.098, 9.106], [-0.014, 6.285, 9.128], [-4.164, 6.195, 9.106], [-4.149, 10.317, 9.129], [4.126, 8.268, 10.432], [0.025, 4.18, 10.435], [-4.155, 4.146, 10.491], [-0.027, 8.38, 10.507], [-4.137, 8.22, 10.507], [2.07, 8.288, 11.83], [2.078, 4.153, 11.834], [-6.27, 4.094, 11.864], [-2.043, 4.193, 11.868], [-2.083, 8.298, 11.924], [-6.706, 6.236, 13.399], [-1.614, 2.042, 13.403], [-1.363, 6.261, 13.496], [2.1, 6.223, 13.5], [-2.796, 10.34, 13.496], [-4.147, 4.165, 13.841], [-4.504, 11.56, 15.566], [0.366, 5.086, 15.564], [-4.972, 8.708, 15.613], [0.841, 7.94, 15.6], [0.005, 2.087, 15.663], [-2.062, 8.316, 15.674], [-5.361, 5.846, 15.782], [-2.935, 2.482, 15.782], [-5.734, 2.898, 15.818], [-2.555, 5.427, 15.835], [1.65, 3.388, 17.675], [-1.633, 0.791, 17.679], [2.085, 6.246, 17.672], [-7.098, 4.567, 17.725], [-1.192, 3.756, 17.726], [-3.319, 9.972, 17.742], [-0.812, 6.67, 17.747], [-0.383, 9.51, 17.772], [-3.75, 7.132, 17.767], [-4.149, 4.162, 17.824], [-2.474, 5.428, 19.779], [-2.868, 2.484, 19.762], [0.861, 7.885, 19.788], [0.436, 4.999, 19.772], [-5.422, 5.847, 19.752], [-5.817, 2.9, 19.776], [-2.065, 8.321, 19.825], [0.009, 2.086, 19.762], [3.739, 7.485, 19.783], [-4.987, 8.763, 19.776], [-4.146, 4.161, 21.808], [-0.393, 9.574, 21.832], [-0.8, 6.664, 21.831], [-1.235, 3.758, 21.814], [-7.046, 4.58, 21.806], [-3.328, 9.973, 21.841], [-3.746, 7.067, 21.814], [-1.647, 0.842, 21.832], [2.088, 6.236, 21.848], [1.68, 3.345, 21.812], [-5.822, 2.915, 23.862], [-2.074, 8.306, 23.871], [-2.46, 5.442, 23.849], [-2.884, 2.525, 23.861], [3.74, 7.482, 23.887], [-4.976, 8.711, 23.918], [-5.387, 5.823, 23.864], [0.826, 7.91, 23.912], [0.45, 4.995, 23.9], [0.04, 2.1, 23.856]]}}], "notes_on_the_results": {"notes": ["at electron barriers under 0.17 eV the Fermi level is inside r²SCAN's own conduction band, whose electrons may hold the barrier up", "the search could add or remove atoms at the chemical potentials given, as if from a reservoir, and the interface energy includes what that gained; had the two crystals been their only source, with pure elements left over or the alloy's proportions shifted, the same cells would give 0.94 J/m², or less if those elements reacted in turn", "along (001) this ordered alloy is a stack of pure planes, and the search tried only three of each face's four endings, so which parent compound's layer meets the contact, and a surplus of up to a plane, may come from that limit or from only a slight preference", "the calculated gap is 0.2 to 0.4 eV narrower than the measured one"]}, "run_times": ["structure search with the learned potential PET-MAD, 6 runs (120 to 155 atoms): 319 to 847 s each on 16 vCPUs (AMD EPYC, Intel Xeon).", "r²SCAN relaxation in our DFT code, 4 runs (122 to 155 atoms): 199 to 447 s each on 16 vCPUs (AMD EPYC, Intel Xeon).", "r²SCAN single point in our DFT code (127 atoms): 865 s on 16 vCPUs (AMD EPYC).", "r²SCAN single point in our DFT code (122 atoms): 305 s on 16 vCPUs (AMD EPYC).", "r²SCAN single point in our DFT code, 2 runs (154 to 155 atoms): 248 to 304 s each on 60 vCPUs (AMD EPYC)."]}